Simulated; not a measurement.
{"formula": "RuO2", "space_group": "P4_2/mnm", "property": "relaxed structure and ground state", "method": {"name": "vdW-DF-cx", "program": "VASP 6.6.1", "in_general": "The crystal is relaxed with density functional theory in VASP, a plane-wave PAW code, using vdW-DF-cx, a nonlocal van der Waals functional, with spin. DFT starts from a learned potential's guess (PET-MAD or PET-OMat) where that lies near the starting structure, and from the starting structure too where the guess goes far. A few collinear magnetic orders are tried wherever a moment survives, and the relaxation keeps the starting symmetry unless such an order lowers it. All this is at 0 K, for perfectly ordered crystals, without zero-point energy, spin–orbit coupling or a Hubbard U. VASP gives the energies, forces and stresses, and our own optimiser moves the atoms and the cell, with the stress corrected for the finite cutoff."}, "values": {"volume_Å3_per_atom": 10.37, "density_g_per_cm3": 7.1, "formation_energy_eV_per_atom": -1.13, "band_gap_eV": 0.0, "magnetic_order": "none"}, "structure": {"cell": {"a": 4.476, "c": 3.106}, "sites": [["Ru", "2a", 0, 0, 0], ["O", "4f", 0.3062, 0.3062, 0]], "relaxed_in": "vdW-DF-cx", "starting_structure": "a measured one from the Crystallography Open Database", "before_relaxation": {"space_group": "P4_2/mnm", "cell": {"a": 4.492, "c": 3.107}, "sites": [["Ru", "2a", 0, 0, 0], ["O", "4f", 0.3058, 0.3058, 0]]}}, "measured": ["Measured at an unlisted temperature: a = 4.492 Å and c = 3.107 Å (Baur and Khan, Acta Crystallographica B, 1971; COD 9007541). The relaxed volume is 0.7% smaller. In the measured cell, the relaxed fractional coordinates put every atom within 0.01 Å of its measured place."], "notes_on_the_results": {"notes": ["Relaxed RuO₂: space group P4_2/mnm, 6 atoms in the primitive cell, 10.37 Å³ per atom, 7.10 g/cm³", "Neighbours: Ru has 6 O (2 at 1.94 and 4 at 1.98 Å) [RuO₆ octahedron, angles 77 to 103°]. O has 3 Ru (1 at 1.94 and 2 at 1.98 Å). The shortest Ru–Ru distance is 3.11 Å.", "Formation energy: −1.130 eV per atom, from hcp Ru (space group P6_3/mmc) and O₂ molecules.", "Magnetism: no moments. No lower state came from starting with parallel or opposed spins.", "Band gap (vdW-DF-cx): none, so it is a metal. The density of states at the Fermi level, averaged over about 0.1 eV, is 0.57 per eV per atom."]}, "run_times": {"this_calculation": ["VASP, vdW-DF-cx single point, 9 runs: from 17 s (6 atoms, 192 k-points, light settings) to 1.9 min (12 atoms, 96 k-points, spin-polarised, light settings) on 16 vCPUs, summing to 8.8 min.", "The learned potential PET-OMat, finite-difference Hessian to precondition DFT's relaxation (6 atoms): 12 s on 4 vCPUs (AMD EPYC).", "VASP, vdW-DF-cx relaxation (6 atoms, 300 k-points, 3 steps): 68 s on 16 vCPUs (AMD EPYC).", "VASP, vdW-DF-cx single point with band energies (6 atoms, 686 k-points, bands at 194 k-points): 60 s on 16 vCPUs (AMD EPYC).", "Together these used 2.9 vCPU-hours."]}}